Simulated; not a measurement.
{"formula": "MnNiAs", "space_group": "P-62m", "property": "phonon-limited electrical resistivity", "method": {"name": "An attempt at harmonic phonons and their coupling to each spin's electrons by linear response in PBEsol, without spin–orbit coupling, and then at the Boltzmann equation with the spins held as they came out, whose result our own script scales to the converged plasma energies", "program": "dft"}, "notes": ["Magnons and disorder of the spins are left out. They add to the resistivity and mix the two spins' currents, the more so the nearer the ordering temperature is, which isn't calculated here.", "These numbers are for spins that are held in order, which can itself make directions differ. If the real crystal orders only below 300 K, or not at all, then at 300 K its current isn't polarised, and any disordered moments may scatter more than the phonons do.", "It's in PBEsol since we don't run r²SCAN's linear response on magnets.", "The remaining notes are on the crystal's structure and ground state.", "A real form can lie above another if it is made at high pressure or temperature. DFT can also misrank two forms, as r²SCAN puts rutile above anatase, and hcp Co above bcc.", "r²SCAN can give a metal moments that are too large, or that the real one lacks, and can choose the wrong order.", "r²SCAN's large moments on Mn made several metals' volumes over 5% too large in our tests."], "caution": "Some of these results are doubtful; see the notes after them.", "values": {"resistivity_300K_microohm_cm": null}, "structure": {"cell": {"a": 6.155, "c": 3.751}, "sites": [["Mn", "3f", 0.414, 0, 0], ["Ni", "3g", 0.7525, 0, 0.5], ["As", "1a", 0, 0, 0], ["As", "2d", "1/3", "2/3", 0.5]], "relaxed_in": "r²SCAN", "starting_structure": "a calculated one from the Materials Project"}, "ground_state": {"method": "r²SCAN", "program": "dft", "energy_above_hull_meV_per_atom": 18, "magnetic_order": "antiferromagnetic"}, "notes_on_the_results": {"notes": ["No value is given. Its Fermi surface has features that are too fine for the mesh. There were 2 runs, in which the phonons' mesh, the k-points and the Fermi surface's mesh stood for supercells of the following widths. At 12, 36 and 96 Å, the Fermi surface wasn't well resolved. At 12, 36 and 145 Å, the same happened. No larger mesh was tried, by our limits on a calculation's memory and time.", "The run's numbers follow all the same. They may be far off.", "The DFT code relaxed the crystal again in PBEsol, starting from the ground state's magnetic order, where its volume is 8.1% smaller and its cell's proportions change by 2%. The moments within its atoms' spheres are 28% below the ground state's. Linear response gave its harmonic phonons and their coupling to each spin's electrons, on a mesh that stands for a supercell 12 Å wide.", "With the spins held as they came out, the Boltzmann equation gives a perfect crystal 217 μΩ cm from phonons at 300 K, as the inverse of its mean conductivity. Its principal values are 184, 189 and 322. The mean free path, weighted by the current, is 1.50 nm. That is so short that a real crystal's resistivity would begin to saturate.", "Carriers, in PBEsol: those of each spin have a plasma energy of 1.17 eV and 0.42 states per eV per atom, with λ = 0.65 and λ_tr = 0.65. λ_tr counts each collision by how much it turns the current.", "The two spins conduct alike along every direction, so the current isn't polarised.", "By Drude's formula, the resistivity is scaled from the plasma energies on the Fermi surface's mesh to the converged ones. On half as many points along each axis of that mesh, it differs by up to 7%. For a spin that carries much of the current, the density of states on the mesh for the Fermi surface is 17% above the converged one, so λ is probably about as much too high. These numbers are from the run at 12, 36 and 145 Å. At q = (0, 0, 0.5), q = (0, 0.25, 0), q = (0, 0.25, 0.5), q = (0.5, 0, 0), q = (0.5, −0.25, 0) and q = (0.5, −0.25, 0.5) in the reciprocal axes of the cell that is given, where a distortion would double the magnetic cell, the phonons are merely interpolated, so an instability there could be missed.", "The remaining notes are on the crystal's structure and ground state.", "The crystal lies 18 meV per atom above another structure of this formula, one built by analogy with a form of MnNiSb, in space group F-43m.", "A non-collinear magnetic order, of which none was calculated, is likely to be lower.", "In its magnetic order, a distortion shifts atoms by up to 0.01 Å, which is averaged out in the structure that is given."], "on_the_method": {"known_error": "It leaves out magnons and disorder of the spins, and in our tests it gave 0.24 to 0.79 times the measured resistivities of seven magnets that are ordered at 300 K, and Fe's current a polarisation of 21%, against 77% measured in a film (arXiv:2412.20531). Those runs had passed the checks that this one failed."}}, "run_times": {"this_property": ["PBEsol single point (18 atoms, 40 k-points, spin-polarised): 20 s on 4 vCPUs (AMD EPYC).", "PBEsol single point (18 atoms, 392 k-points, spin-polarised): 26 s on 16 vCPUs (AMD EPYC).", "PBEsol relaxation (18 atoms, 150 k-points, spin-polarised, 6 steps): 28 s on 16 vCPUs (AMD EPYC).", "PBEsol DFPT electron–phonon coupling with its ground state and Boltzmann resistivity, 2 runs (18 atoms, 162 k-points, 6-point q-mesh, spin-polarised): 3.0 h (3,072-point fine k- and q-mesh) and 5.4 h (10,368-point fine k- and q-mesh) on 60 vCPUs (Intel Xeon).", "Together these used 503 vCPU-hours."]}}